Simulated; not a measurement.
{"formula": "ZnS", "space_group": "P3m1", "property": "spontaneous polarisation and its reversal", "method": {"name": "r²SCAN, by the Berry phase along a path from a relaxed non-polar structure, at 0 K", "program": "The DFT code, with our own scripts for that structure, the path, the branch and the barrier", "known_error": "The error of these figures isn't known, since our tests against measurement counted no such run."}, "notes": ["Of six far references that were found, DFT was given only the one that a learned potential, PET-OMat, chose after relaxing each itself. No value here is the potential's.", "References were sought only in the crystal's primitive cell. An antipolar order that needs a larger cell wasn't tried, and could lie far lower, even below the crystal.", "The search can miss a real ferroelectric, as in our tests it did NaNO₂, which reverses by turning its groups.", "The remaining notes are on the crystal's structure and ground state.", "The gap in r²SCAN is typically 20 to 30% too narrow, by our tests."], "caution": "Some of these results are doubtful; see the notes after them.", "values": {"spontaneous_polarisation_μC_per_cm2": null, "switching_barrier_upper_bound_meV_per_atom": null, "polar_well_depth_upper_bound_meV_per_atom": null, "ideal_switching_field_upper_bound_MV_per_cm": null}, "structure": {"cell": {"a": 3.811, "c": 49.799}, "sites": [["Zn", "1a", 0, 0, 0], ["Zn", "1a", 0, 0, 0.1251], ["Zn", "1a", 0, 0, 0.2503], ["Zn", "1a", 0, 0, 0.4377], ["Zn", "1a", 0, 0, 0.6252], ["Zn", "1a", 0, 0, 0.8126], ["Zn", "1b", "1/3", "2/3", 0.0626], ["Zn", "1b", "1/3", "2/3", 0.3127], ["Zn", "1b", "1/3", "2/3", 0.5002], ["Zn", "1b", "1/3", "2/3", 0.6876], ["Zn", "1b", "1/3", "2/3", 0.8751], ["Zn", "1c", "2/3", "1/3", 0.1877], ["Zn", "1c", "2/3", "1/3", 0.3752], ["Zn", "1c", "2/3", "1/3", 0.5627], ["Zn", "1c", "2/3", "1/3", 0.7501], ["Zn", "1c", "2/3", "1/3", 0.9375], ["S", "1a", 0, 0, 0.0469], ["S", "1a", 0, 0, 0.172], ["S", "1a", 0, 0, 0.2971], ["S", "1a", 0, 0, 0.4846], ["S", "1a", 0, 0, 0.672], ["S", "1a", 0, 0, 0.8594], ["S", "1b", "1/3", "2/3", 0.1095], ["S", "1b", "1/3", "2/3", 0.3596], ["S", "1b", "1/3", "2/3", 0.547], ["S", "1b", "1/3", "2/3", 0.7345], ["S", "1b", "1/3", "2/3", 0.9219], ["S", "1c", "2/3", "1/3", 0.2346], ["S", "1c", "2/3", "1/3", 0.4221], ["S", "1c", "2/3", "1/3", 0.6095], ["S", "1c", "2/3", "1/3", 0.797], ["S", "1c", "2/3", "1/3", 0.9844]], "relaxed_in": "r²SCAN", "starting_structure": "a calculated one from the Materials Project"}, "ground_state": {"method": "r²SCAN", "program": "dft", "energy_above_hull_meV_per_atom": 0, "magnetic_order": "none"}, "notes_on_the_results": {"notes": ["This run failed a check, so its figures are only in these notes, as calculated, and aren't given as values. The route that was found is so long and so high that it says little of the crystal's own polarisation.", "The polarisation came out as 63.7 μC/cm², along +c. The polarisation is the change from the reference, a non-polar structure halfway to the reversed crystal, on the one branch that the Berry phase follows over 19 points of a path from there to the crystal, which are interpolated and not relaxed. It is the charge that this route carries, and one that moves other atoms, or turns whole molecules, can give another size or the opposite sign.", "Relaxed with its symmetry held, the reference has space group R-3m, and came out 156 meV per atom above the crystal.", "With its own axes and origin, it has a = 3.904 Å and c = 151.505 Å, with Zn at 6c (0, 0, 0.0349), Zn at 6c (0, 0, 0.0765), Zn at 6c (0, 0, 0.1181), Zn at 6c (0, 0, 0.1597), Zn at 6c (0, 0, 0.2013), Zn at 6c (0, 0, 0.2429), Zn at 6c (0, 0, 0.2845), Zn at 6c (0, 0, 0.3264), S at 6c (0, 0, 0.0519), S at 6c (0, 0, 0.0935), S at 6c (0, 0, 0.1351), S at 6c (0, 0, 0.1767), S at 6c (0, 0, 0.2183), S at 6c (0, 0, 0.2599), S at 6c (0, 0, 0.3015) and S at 6c (0, 0, 0.3434).", "From the reference to the crystal, the crystal's sites move along the polarisation by Zn1 +1.32, Zn2 +1.30, Zn3 +1.27, Zn4 +0.26, Zn5 +1.29, Zn6 +0.29, Zn7 +0.25, Zn8 +0.25, Zn9 +1.28, Zn10 +0.28, Zn11 +1.31, Zn12 +0.23, Zn13 +1.27, Zn14 +0.27, Zn15 +1.30, Zn16 +0.28, S1 −0.06, S2 −0.08, S3 −0.07, S4 +0.05, S5 −0.04, S6 +0.07, S7 +0.05, S8 +0.04, S9 −0.05, S10 +0.07, S11 −0.03, S12 +0.03, S13 −0.06, S14 +0.06, S15 −0.04 and S16 +0.08 Å, measured from the mean of the S atoms. The largest shift in any direction is 2.06 Å, of S.", "Barrier to reversal: at most 367 meV per atom, at 43% of the way from the crystal to the reference. The points between the two are interpolated and not relaxed, so the hump may be far smaller or absent on a better path, and another route could be easier. Without the hump, the barrier would be the reference's own height.", "Ideal switching field: at most 145 MV/cm, from the path's steepest slope of the energy against the polarisation, with the whole crystal turning over at once. Real crystals switch at far lower fields, by moving the walls between domains, if they don't break down first.", "The path has a gap at every point that was calculated, and the reference's is 2.61 eV.", "The search found only far references, which take a large shear, or a shift of over 1.2 Å for some atom or 0.56 Å as a root mean square. A real crystal may well not switch by so long a route.", "A path with a barrier of over 300 meV per atom doesn't show that a field could reverse the crystal."]}, "run_times": {"this_property": ["The learned potential PET-OMat, screening of polarisation-switching paths (32 atoms, 6 paths): 89 s on 4 vCPUs (AMD EPYC).", "r²SCAN relaxation, 3 runs (32 atoms): from 36 s (36 k-points, 2 steps) to 52 s (100 k-points, 2 steps) on 16 vCPUs, summing to 2.2 min.", "r²SCAN single point with band energies, 2 runs (32 atoms, 36 k-points): 19 s (bands at 29 k-points) and 30 s (bands at 90 k-points) on 16 vCPUs (AMD EPYC).", "r²SCAN single point with Berry-phase polarisation, 22 runs (32 atoms, 98 k-points): 12 to 54 s each on 16 vCPUs (AMD EPYC), summing to 15 min.", "Together these used 4.9 vCPU-hours."]}}